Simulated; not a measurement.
{"formula": "Pd3CrO6", "space_group": "Cmmm", "property": "magnetic ground state among collinear orders", "method": {"name": "r²SCAN", "program": "dft", "known_error": "On oxides and halides that come out as metals without a U in our tests, it told rightly whether a magnet has a net moment or is an antiferromagnet in 25 of 44, and gave moments to 32 of 38 that have no magnetic order. Its competing phases and elements may have used one too. Put on one zero, their energies agreed within 0.13 meV per atom in nine of ten, but about one magnetic run in fifty ended in another state."}, "notes": ["The moments are spins alone, and a site's is that within a sphere whose radius is about 0.4 of its atom's shortest bond.", "A label such as Pd2 counts that element's sites, in the structure's order.", "Without a U, r²SCAN can turn an insulating oxide or halide with moments into a metal.", "r²SCAN can give a metal moments that are too large, or that the real one lacks, and can choose the wrong order."], "caution": "Some of these results are doubtful; see the notes after them.", "structure": {"cell": {"a": 7.207, "b": 9.905, "c": 3.09}, "sites": [["Pd", "2a", 0, 0, 0], ["Pd", "4f", 0.25, 0.25, 0.5], ["Cr", "2b", 0.5, 0, 0], ["O", "4j", 0, 0.3689, 0.5], ["O", "8p", 0.212, 0.1236, 0]], "relaxed_in": "r²SCAN", "starting_structure": "a calculated one from the Alexandria database"}, "values": {"magnetic_order": "antiferromagnetic", "kind_of_order_is_decided_in_this_method": true, "net_moment_μB_per_formula_unit": 0.0, "site_moments_μB": {"Pd2": [0.22, -0.22], "Cr": [2.52, -2.52], "O1": [0.18, -0.18, 0.05, -0.05], "O2": [0.03, -0.03]}, "list_of_orders": [{"order": "the ground state's order (spins opposed in none of the Cr–Cr pairs at 3.11 Å and all at 6.11 Å)", "energy_meV_per_magnetic_atom": -28}, {"order": "parallel spins", "energy_meV_per_magnetic_atom": 0}, {"order": "spins opposed in all of the Cr–Cr pairs at 3.11 Å and all at 6.11 Å", "energy_meV_per_magnetic_atom": 31}, {"order": "spins opposed in all of the Cr–Cr pairs at 3.11 Å and none at 6.11 Å", "energy_meV_per_magnetic_atom": 38}]}, "ground_state": {"method": "r²SCAN", "program": "dft", "energy_above_hull_meV_per_atom": 132}, "notes_on_the_results": {"notes": ["By their coarse meshes of k-points, the list's energies can be several meV off.", "Spins are parallel out to 3.09 Å, and opposed in all of the Cr–Cr pairs at 6.12 Å and in none at 6.18 Å. The spins form alternating (010) layers, 5.0 Å apart.", "This is the lowest state found from 13 collinear starts. The list's distances and energies, per Cr, are from rougher runs with fewer k-points, on the structure relaxed from parallel spins. With the two compared states relaxed and with the full k-points, this state lies 44 meV per Cr below parallel spins. The list leaves out further states, from −13.3 up.", "In its magnetic order, a distortion shifts atoms by up to 0.04 Å, which is averaged out in the structure that is given. Before that averaging, Cr has 8 O (4 at 2.00 to 2.03 and 4 at 2.39 to 2.43 Å)."]}}